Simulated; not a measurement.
{"formula": "MnBr3", "space_group": "P-1", "property": "effective masses", "method": {"name": "r²SCAN+U+rVV10 without spin–orbit coupling or phonons, as the bare bands' conductivity masses, averaged over each edge's carriers at 300 K", "program": "The DFT code and BoltzTraP2 26.3.1"}, "notes": ["A carrier's mass is the harmonic mean over directions.", "The distance to the next band is the least at one k-point, among the states within 0.1 eV of the edge.", "The moments are held in their order, which a real crystal may have lost at 300 K. Another order, even of nearly the same energy, can halve or double a heavy mass.", "Values are capped at 50 mₑ. A heavier mass is only rough, and the interpolation's noise can make it far too light.", "These masses can depend strongly on the U, and with the same U two codes differed by a quarter in one of our tests. Real carriers in such a crystal may hop as small polarons, which are left out.", "Coordinates of k are in the reciprocal axes of the conventional cell.", "The remaining notes are on the crystal's structure and ground state.", "In our tests on five chlorides and bromides, the gap in r²SCAN with a U was up to 1.5 eV too narrow.", "r²SCAN+U+rVV10 can choose the wrong magnetic order, or give one to a crystal that really has none."], "caution": "Some of these results are doubtful; see the notes after them.", "structure": {"cell": {"a": 6.342, "b": 6.347, "c": 7.07, "alpha": 62.74, "beta": 66.96, "gamma": 64.23}, "sites": [["Mn", "2i", 0.1693, 0.1703, 0.0016], ["Br", "2i", 0.0626, 0.7769, 0.2416], ["Br", "2i", 0.2418, 0.5685, 0.7585], ["Br", "2i", 0.4117, 0.0812, 0.2419]], "relaxed_in": "r²SCAN+U+rVV10 (U = 1.7 eV on Mn)", "starting_structure": "a calculated one from the Alexandria database"}, "values": {"electron_mass_mₑ": 2.7, "electron_masses_by_direction_mₑ": {"at 8° from [110]": 1.2, "at 23° from [01−1]": 3.3, "at 24° from [1−10]": "over 50"}, "electron_mass_within_layers_mₑ": 2.3, "electron_density_of_states_mass_mₑ": 6.7, "effective_density_of_conduction_states_at_300_K_per_cm3": 4.4e+20, "conduction_bottom_at": "zone-boundary point k = (0.5, 0, 0.5)", "distance_to_the_next_conduction_band_of_its_spin_eV": 2.67, "hole_mass_mₑ": 4.3, "hole_masses_by_direction_mₑ": {"at 8° from [1−10]": 2.1, "at 20° from [11−1]": 6.7, "at 10° from [111]": 12}, "hole_mass_within_layers_mₑ": 3.6, "hole_density_of_states_mass_mₑ": 11, "effective_density_of_valence_states_at_300_K_per_cm3": 8.9e+20, "valence_top_at": "near k = (0.24, 0.07, 0.07)", "distance_to_the_next_valence_band_of_its_spin_eV": 0.1}, "ground_state": {"method": "r²SCAN+U+rVV10", "program": "dft", "energy_above_hull_meV_per_atom": 67, "magnetic_order": "antiferromagnetic"}, "notes_on_the_results": {"notes": ["Electrons, whose edge lies at the zone-boundary point k = (0.5, 0, 0.5): 1.24 mₑ at 8° from [110], 3.30 at 23° from [01−1] and 90 at 24° from [1−10], with a harmonic mean of 2.68. Within the layers the mass runs from 1.25 mₑ at 3° from [110] to 16.6 at 3° from [1−10], with a harmonic mean of 2.33. Their density-of-states mass, with all bands and valleys, is 6.74 mₑ. At the edge's own wavevector, the next band of its spin lies 2.80 eV higher. Among the states within 0.1 eV of the edge, that vertical distance falls to about 2.67 eV.", "HSE06 puts the valence top near k = (0.5, 0.28, 0.19), so the holes' masses may differ from these.", "The gap of these bands, 0.64 eV, is well under HSE06's, 1.42, so their edges may be other states than the real ones, or have other shapes."], "on_the_method": {"known_error": "We have no test on magnets or on bands as narrow as its holes', whose masses depend strongly on the functional and the U, and whose real carriers often hop as small polarons."}}, "run_times": {"this_property": ["r²SCAN+U+rVV10 single point with band energies, 6 runs (8 atoms, 180 k-points, spin-polarised): from 16 s (bands at 128 k-points) to 58 s (bands at 320 k-points) on 16 vCPUs, summing to 2.6 min.", "BoltzTraP2, band interpolation and Boltzmann transport (8 atoms, 12 bands, 668 irreducible k-points): 11 s on 4 vCPUs (Intel Xeon).", "Together these used 42 vCPU-minutes."]}}